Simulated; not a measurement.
{"property": "capture of carriers at a defect's level", "host": "4H-SiC", "formula": "SiC", "space_group": "P6_3mc", "defect": "Cl on a site of C next to an interstitial O", "symbol": "Cl_C–O_i", "level": "(+3/+2)", "lies_on": "the quasi-cubic site of C", "series": ["Capture at the levels of Cl_C–O_i in 4H-SiC", "Capture at the (+3/+2) level of Cl_C in 4H-SiC, alone and with a neighbouring defect", "Capture at the (+3/+2) level of O_i in 4H-SiC, alone and with a neighbouring defect"], "method": "Every value is calculated by DFT, and not measured, in our plane-wave PAW DFT code. Each is under its method's name: the screened hybrid HSE06; DD-r²SCAN, which is r²SCAN with a share of 1/ε∞ = 0.151 of unscreened exact exchange; the middle-range hybrid HISS; or plain r²SCAN, whose gap is too narrow. The cell has 160 sites, on r²SCAN's lattice, with a shifted 2×2×2 k-mesh and smooth cutoffs centred on 510 eV (HSE06 and HISS) and 540 eV (DD-r²SCAN and r²SCAN). Each charge's start came from a search of many sites, shapes and spins in r²SCAN and HSE06, on an earlier build, or from further HSE06 relaxations that bettered it. HSE06 relaxed those starts. To find two states that a downhill path joins, one charge's structure is then given the other charge and relaxed. Each method relaxed both states at those spins, and followed each along the line through the minima, with closed shells kept unpolarised. Lower electronic states were searched for at both minima's structures, and not at the other points. The points take a looser SCF tolerance than the default, which moved a test's energy by under 0.2 meV. Where the carrier leaves its orbital on the defect, the difference of the two curves is extended as a straight line. Levels have Kumagai and Oba's correction (Phys. Rev. B 89, 195205), and count from that method's own band edges. The ions beyond the cell are added, as a second vibration that a point charge displaces, to the relaxation energies, Huang–Rhys factors, light, barriers and cross-sections. Cross-sections follow Alkauskas, Yan and Van de Walle (Phys. Rev. B 90, 075202), on each method's anharmonic curves. All take HSE06's electron–phonon coupling with the bands within 26 meV of the edge, uncorrected for the cell's charge, and a point charge's Sommerfeld factor at HSE06's harmonic mean mass. That analysis is by our own code. There is no spin–orbit coupling, dispersion term, vibrational entropy or narrowing of the gap by vibrations.", "lab_check": {"result": "This kind missed most of the marks that were set before it was compared with measurements. Only its levels passed. The figures are HSE06's, mostly for Si, Ge and GaN, and no gate oxide or silicon nitride was checked.", "levels": "Passed in HSE06 and DD-r²SCAN, and missed in the other two. 55 of 57 were found, and missed by 0.13 eV on average (10% of the gap), and by up to 0.67. DD-r²SCAN's missed by 0.13, HISS's by 0.18 and r²SCAN's by 0.28. Differences within a host missed by 0.14 eV, which is 90% of their mean size, though those over 0.2 eV had the right sign in 93% of pairs. The only three in oxides (Ga₂O₃ and ZnO) were all about 0.4 eV too shallow (34 to 71% of their depth). HSE06's gaps of GaN and AlN are 8% too narrow, and the other hybrids' 5 to 16% too wide. Oxides' gaps may be further off.", "relaxation_energies": "Missed. 20 were too large by 0.17 eV on average (53% of the measured mean), as an offset and not a factor, and the other hybrids' were larger still. In GaN about 0.07 eV of that comes from how the measured ones are defined. Changes within a host were good to 28%, and those over 0.1 eV had the right sign in 96% of pairs. Ten phonon energies were 37% too low, largely as they leave out the ions beyond the cell.", "light": "Missed. All 16 energies were too low, by 0.45 eV on average (17%; DD-r²SCAN's missed by 12% and HISS's by 11%) and by up to 1.3 in ZnO, though changes over 0.2 eV within a host all had the right sign. Ten widths in GaN were within 11% on average, but their order was unreliable.", "cross_sections": "Missed badly. 30 of 44 got a value. The 16 that release under three times their relaxation energy were off by a median factor of 10, and by up to 10⁵. The other 14 were off by a median factor of about 6,000, and by up to 10¹⁰ or more, nearly all too low, as were all 7 at attractive centres.", "barriers": "Missed. The cross-sections' own had a value for only 11, which missed by 0.02 eV on average, or as much as their size. Of the 16 classical barriers on the curves, 8 were under 0.1 eV, and the rest were 0.12 to 2.3 eV. So a high barrier or a small cross-section here doesn't show that the real capture is slow."}, "known_error": "A random sample, of 69 levels of 25 defects, was repeated in HSE06 in a cell about twice as large, at one k-point. In gaps over 2 eV the levels moved by 0.3% of the gap on average, the relaxation energies by 1.5% of their mean and the barriers by 5% of theirs. In narrower gaps those were 1.3%, 7% and 27%, the last mostly in a few cases. Cross-sections typically moved under twofold, but at worst by over 10⁵ (in Ge). By the later, fuller set of those repeats, about one in nine distances between the minima, and one in seven Huang–Rhys factors, moved by 10% or more. Searching 26 crossings in all coordinates changed their barriers by about 20% of their mean, and lowered 5 by over 0.1 eV. In a small cell, VASP's HSE06 repeated 172 sums of the two relaxation energies to 0.3% of their mean in the wider gaps, and to 0.5% in the narrower. In one more it ended in another electronic state, and was 55% higher. A barrier that rests on an extended curve is rough. Searching 61 defects again, with three times the random moves, found a lower state at 7 of their 183 stable charges (4%).", "definitions": "Q is the mass-weighted distance along the straight line from the higher charge's minimum (x = 0) to the lower's (x = 1). A charge's relaxation energy is its energy at the other's structure above its own minimum. Its phonon energy is from the cell's curvature along Q about that minimum, and its Huang–Rhys factor counts the phonons in its relaxation. A barrier on the curves is the least classical energy at which the two states meet, with the carrier at its band's edge. Tunnelling or a crossing off the line can make a real activation energy far lower, and a repulsive centre's field adds to it. Marcus's is (released − λ)²/4λ, for the mean relaxation energy λ, where the two are within twofold. A capture is inverted if it releases more than the final charge's relaxation energy. Light's energies are vertical ones, between the level and that band's edge. They're given where they lie in the gap and both charges keep the carrier on the defect, and don't show that it glows. A width is at half height, for a Gaussian. It takes one vibration along the line for all those in the cell, and so is narrower than they would give wherever soft and stiff ones both take part. A cross-section is for direct capture by many phonons alone, into one final structure, and is the coefficient over √(3kT/m), with the density-of-states mass. It leaves out capture through excited or hydrogen-like states, other vibrations, Auger capture and light, so a real one can be far larger. The carrier is taken to be in its band, though many oxides trap holes by themselves. A host's atom between the sites, with an empty site beside it, has sometimes just swung aside by about 1 Å, with its bonds whole. A small v is a vacancy.", "notes_with_values_in_HSE06_unless_they_name_another_method": ["Some of these results are doubtful; see the notes after them."], "band_gap_eV": {"HSE06": 3.14, "DD-r²SCAN": 3.5, "HISS": 3.68, "r²SCAN": 2.61}, "level_above_valence_band_eV": {"HSE06": 1.98, "DD-r²SCAN": 2.08, "HISS": 2.35, "r²SCAN": 1.51}, "distance_between_the_minima_u½Å": {"HSE06": 1.43, "DD-r²SCAN": 1.53, "HISS": 1.56, "r²SCAN": 1.41}, "longest_move_of_an_atom_Å": {"HSE06": 0.25, "DD-r²SCAN": 0.27, "HISS": 0.27, "r²SCAN": 0.25}, "part_of_each_relaxation_energy_from_ions_beyond_the_cell_eV": 0.09, "states": [{"charge": 3, "net_spin_μB": 0, "structure_in_HSE06": "One Cl lies on a 4-fold site of C, with 4 Si at 2.27 to 2.50 Å. One O lies between the sites, with 1 C at 1.42 Å and 2 Si at 1.64 to 1.75 Å. Those two atoms are 4.22 Å apart. Of the host's other atoms, these have drawn apart: Si–C from 1.89 to 2.87 Å.", "relaxation_energy_eV": {"HSE06": 0.61, "DD-r²SCAN": 0.71, "HISS": 0.75, "r²SCAN": 0.6}, "phonon_energy_meV": {"HSE06": 48, "DD-r²SCAN": 50, "HISS": 50, "r²SCAN": 49}, "Huang_Rhys_factor": {"HSE06": 11.0, "DD-r²SCAN": 13.0, "HISS": 14.0, "r²SCAN": 11.0}}, {"charge": 2, "net_spin_μB": 1, "structure_in_HSE06": "One Cl lies on a 4-fold site of C, with 4 Si at 2.23 to 2.54 Å. One O lies between the sites, with 1 C at 1.42 Å and 2 Si at 1.64 to 1.77 Å. Those two atoms are 4.22 Å apart. Of the host's other atoms, these have drawn apart: Si–C from 1.89 to 2.86 Å.", "relaxation_energy_eV": {"HSE06": 0.28, "DD-r²SCAN": 0.4, "HISS": 0.4, "r²SCAN": 0.29}, "phonon_energy_meV": {"HSE06": 39, "DD-r²SCAN": 43, "HISS": 45, "r²SCAN": 39}, "Huang_Rhys_factor": {"HSE06": 5.5, "DD-r²SCAN": 7.8, "HISS": 7.8, "r²SCAN": 5.8}}], "electron_capture": {"reaction": "Cl_C–O_i(+3) + e⁻ → Cl_C–O_i(+2)", "centre": "attractive", "energy_released_eV": {"HSE06": 1.16, "DD-r²SCAN": 1.42, "HISS": 1.33, "r²SCAN": 1.1}, "barrier_on_the_curves_eV": {"HSE06": "not found, as the level stops moving", "DD-r²SCAN": "not found, as the level stops moving", "HISS": "not found, as the level stops moving", "r²SCAN": "not found, as the level stops moving"}, "Marcus's_barrier_eV": {"DD-r²SCAN": 0.34, "HISS": 0.25}, "emitted_light_eV": {"HSE06": 0.88, "DD-r²SCAN": 1.03, "HISS": 0.92, "r²SCAN": 0.81}, "absorbed_light_that_frees_the_carrier_eV": {"HSE06": 1.76, "DD-r²SCAN": 2.13, "HISS": 2.07, "r²SCAN": 1.7}, "no_cross_section": "The curves give none."}, "hole_capture": {"reaction": "Cl_C–O_i(+2) + h⁺ → Cl_C–O_i(+3)", "centre": "repulsive", "energy_released_eV": {"HSE06": 1.98, "DD-r²SCAN": 2.08, "HISS": 2.35, "r²SCAN": 1.51}, "barrier_rests_on_an_extended_curve_in": "HSE06, DD-r²SCAN and HISS", "Marcus's_barrier_eV": {"DD-r²SCAN": 1.06, "HISS": 1.38}, "emitted_light_eV": {"HSE06": 1.38, "DD-r²SCAN": 1.37, "HISS": 1.61, "r²SCAN": 0.91}, "its_width_at_0_K_eV": {"HSE06": 0.45, "DD-r²SCAN": 0.47, "HISS": 0.48, "r²SCAN": 0.45}, "absorbed_light_that_frees_the_carrier_eV": {"HSE06": 2.26, "DD-r²SCAN": 2.48, "HISS": 2.76, "r²SCAN": 1.79}, "doubts_on_the_cross_section": "In HSE06 the capture releases over three times its relaxation energy, where one vibration gives far too little, and other routes usually take over. A point charge overstates the repulsion of so heavy or weakly screened a carrier.", "direct_multiphonon_cross_section_at_300_K_cm²": {"HSE06": "under 1e-24", "DD-r²SCAN": "under 1e-24", "HISS": "under 1e-24", "r²SCAN": 8.2e-24}, "in_HSE06": {"coupling_eV_per_u½Å": 0.006, "coupling_taken_at": "Cl_C–O_i(+3)", "Sommerfeld_factor_at_300_K": 2.2e-05}}, "agreement_between_methods": {"the_level_lies": {"in the gap's upper half": "HSE06, DD-r²SCAN, HISS and r²SCAN"}, "the_electron's_capture_is": {"inverted": "HSE06, DD-r²SCAN, HISS and r²SCAN"}, "the_hole's_capture_is": {"inverted": "HSE06, DD-r²SCAN, HISS and r²SCAN"}, "range_of_λ_among_the_hybrids_as_percent_of_its_mean": 25}, "atoms_in_HSE06": {"orbital_that_takes_the_carrier": "By Löwdin's projections at x = 0.5 and one k-point, which can make like atoms differ, it has 32% on Si5 (mostly p), and 21% on the half of the atoms that is furthest from the defect.", "bonds_and_near_distances_that_change_most_Å_from_+3_to_+2": ["Si5–Cl1 2.282 → 2.542", "Si5–Si9 2.840 → 2.617", "Si5–Si10 2.840 → 2.618", "Si4–Cl1 2.271 → 2.229", "Si3–Cl1 2.271 → 2.229", "Si8–C3 1.907 → 1.878"], "columns": "atom | place at x = 0, in Å from the defect's middle | move to x = 1, in Å | moments at x = 0 and 1, in μB | Bader charges likewise", "nearest_atoms": ["Cl1 | 0.26 0.15 2.09 | -0.01 -0.01 0.00 | 0.00 0.03 | -0.90 -0.88", "O1 | -0.26 -0.15 -2.09 | 0.00 0.00 0.00 | 0.00 0.00 | -1.57 -1.57", "C1 | 0.67 0.39 -3.02 | -0.01 0.00 0.00 | 0.00 0.00 | -1.55 -1.55", "Si1 | -1.69 -0.97 -2.10 | 0.00 0.00 0.00 | 0.00 0.00 | 2.96 2.96", "Si2 | 0.17 0.10 -0.41 | -0.01 0.00 0.02 | 0.00 0.00 | 2.90 2.90", "Si3 | -1.56 1.22 2.92 | 0.03 -0.02 -0.02 | 0.00 0.01 | 2.84 2.85", "Si4 | 0.27 -1.96 2.92 | -0.01 0.03 -0.02 | 0.00 0.01 | 2.84 2.85", "Si5 | 2.11 1.22 2.90 | 0.21 0.12 0.07 | 0.00 0.28 | 2.84 2.45", "C2 | -1.45 -0.84 -0.23 | -0.01 0.00 0.00 | 0.00 0.00 | -2.83 -2.84", "Si6 | 2.04 -0.71 -2.34 | -0.01 0.00 0.00 | 0.00 0.00 | 2.87 2.87", "Si7 | 0.40 2.12 -2.34 | 0.00 0.00 0.00 | 0.00 0.00 | 2.87 2.87", "C3 | 1.82 2.85 2.15 | -0.02 0.03 -0.02 | 0.00 0.04 | -2.85 -2.91", "C4 | 3.38 0.16 2.15 | 0.02 -0.03 -0.02 | 0.00 0.04 | -2.85 -2.91", "Si8 | 1.83 2.82 0.24 | -0.01 0.00 0.01 | 0.00 0.02 | 2.87 2.87", "Si9 | 3.38 3.75 2.80 | -0.01 -0.03 0.00 | 0.00 0.07 | 2.85 2.83", "Si10 | 4.94 1.05 2.80 | -0.03 0.01 0.00 | 0.00 0.07 | 2.85 2.83"]}, "curves_in_HSE06": {"columns": "x | Q in u½Å | the cell's energy in eV above its own minimum, of Cl_C–O_i(+3) | of Cl_C–O_i(+2). Brackets mark a point that the curve leaves out, as one charge's electrons are changing their state there or before it, and a dash one that wasn't obtained.", "points": ["-1.78 | -2.54 | 2.658 | (2.777)", "-1.39 | -1.98 | 1.447 | 1.614", "-0.97 | -1.38 | 0.638 | 0.846", "-0.51 | -0.72 | 0.159 | 0.391", "0.00 | 0.00 | 0.000 | 0.188", "0.25 | 0.36 | 0.034 | 0.131", "0.50 | 0.71 | 0.134 | 0.071", "0.75 | 1.07 | 0.296 | 0.021", "1.00 | 1.43 | 0.516 | 0.000", "1.67 | 2.39 | 1.401 | 0.211", "2.10 | 3.00 | 2.203 | 0.628", "2.58 | 3.69 | (3.340) | 1.418", "3.08 | 4.39 | (4.792) | 2.613"]}, "host_crystal": {"primitive_cell_Å": ["3.0779 0.0000 0.0000", "-1.5390 2.6655 0.0000", "0.0000 0.0000 10.0772"], "supercell_matrix": [[0, 4, 0], [2, -1, -1], [-5, -2, 0]], "nearest_image_Å": 12.3, "means_over_directions_in_r²SCAN": {"optical_permittivity": 6.64, "static_permittivity": 10.0, "mean_longitudinal_optical_phonon_meV": 121}, "masses_of_one_band_and_valley_in_HSE06": {"electron": {"density_of_states": 0.35, "harmonic_mean": 0.34}, "hole": {"density_of_states": 1.6, "harmonic_mean": 0.68}}}, "notes_on_the_results": {"notes_with_values_in_HSE06_unless_they_name_another_method": ["Cl_C–O_i(+2) is never the lowest charge (a negative U), by at least 0.93 eV: +3 and +1 are equal at 1.05 eV from the valence band's edge.", "In HSE06, DD-r²SCAN, HISS and r²SCAN the level stops moving along the line before it reaches the conduction band. An excited state, which an extended curve may follow, or other motions could still take it there, so this doesn't show that electrons are captured slowly.", "In HSE06, DD-r²SCAN, HISS and r²SCAN the carrier moves to other atoms on the way to the conduction band, and the curves follow it. Its first orbital might still reach the band.", "At the charge +3 the two parts aren't bonded to each other, but lie on opposite sides of one Si.", "At the charge +2 the two parts aren't bonded to each other, but lie on opposite sides of one Si."]}, "run_times": ["HSE06 relaxation and search for lower electronic states in our DFT code, 3 runs (161 atoms): 23 to 31 s each on one H100.", "HSE06 in our DFT code: both charges' relaxations, the points of both curves, and the searches for lower electronic states (161 atoms): 223 s on one H100.", "HSE06 relaxation of the perfect supercell, and band edges in the primitive cell, in our DFT code (160 atoms): 17 s on one H200.", "HSE06 electron–phonon couplings with the band edges in our DFT code (161 atoms): 152 s on one H100.", "DD-r²SCAN in our DFT code: both charges' relaxations, the points of both curves, and the searches for lower electronic states (161 atoms): 315 s on one H100.", "DD-r²SCAN relaxation of the perfect supercell, and band edges in the primitive cell, in our DFT code (160 atoms): 22 s on one H200.", "HISS in our DFT code: both charges' relaxations, the points of both curves, and the searches for lower electronic states (161 atoms): 314 s on one H100.", "HISS relaxation of the perfect supercell, and band edges in the primitive cell, in our DFT code (160 atoms): 24 s on one H200.", "r²SCAN in our DFT code: both charges' relaxations, the points of both curves, and the searches for lower electronic states (161 atoms): 1,544 s on 32 vCPUs (AMD EPYC 9755).", "r²SCAN relaxation of the perfect supercell, and band edges in the primitive cell, in our DFT code (160 atoms): 27 s on 32 vCPUs (AMD EPYC)."]}